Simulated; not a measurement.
{"formula": "NdCuIn", "space_group": "P-62m", "property": "surface energy and work function", "of": {"face": "(1 0 -1 0)", "termination": "Nd, with Cu at 0.53 Å beneath it as cut"}, "method": {"name": "r²SCAN on a slab", "program": "our DFT code", "known_error": "In our r²SCAN tests, work functions were 0.2 eV too low on average and up to 0.7 (37 faces of 16 crystals), and five elements' mean surface energies within 21% of measurement; compounds' are untested."}, "notes": ["The surface stress is rough: in our test on one face of a metal, it went from 0.8 to 1.9 N/m with the mesh and the thickness.", "The cut breaks 12.9 Nd–Cu (3.06 Å), 12.9 Nd–In (3.28 Å), 12.9 Nd–Nd (3.92 Å) and 6.4 Cu–In (2.89 Å) bonds per nm², for the two new faces together.", "The slab is bare and stoichiometric. A learned potential (PET-OMat) chose its cut and starting positions, from which r²SCAN relaxed it. A reconstruction may have been missed, and no other thickness was tried.", "The remaining notes are on the crystal's structure and ground state.", "Nd is calculated as trivalent, with its 4f electrons held in the core, so their moment and levels are left out. Its PAW file is pslibrary's, regenerated with an added f projector that was set by agreement with VASP."], "structure": {"cell": {"a": 7.509, "c": 4.133}, "sites": [["Nd", "3f", 0.4147, 0, 0], ["Cu", "1a", 0, 0, 0], ["Cu", "2d", "1/3", "2/3", 0.5], ["In", "3g", 0.7543, 0, 0.5]], "relaxed_in": "r²SCAN", "starting_structure": "a calculated one from the Materials Project", "slab": {"atoms": 18, "thickness_A": 13.0, "surface_cell": {"a": 4.13, "b": 7.51, "gamma": 90.0}}}, "values": {"surface_energy_J_per_m2": 1.25, "work_function_eV": 2.99, "tensile_surface_stress_averaged_over_directions_N_per_m": 0.8, "outer_atoms_move_out_from_slab_middle_A": {"Nd": -0.18}}, "ground_state": {"method": "r²SCAN", "program": "our DFT code", "energy_above_hull_meV_per_atom": 0, "magnetic_order_without_4f_moments": "none"}, "notes_on_the_results": {"notes": ["Another cut of this face gives 1.25 J/m²."]}, "run_times": {"this_property": ["The learned potential PET-OMat, first guess at the structure, which DFT may not use (9 atoms): 10 s on 4 vCPUs (AMD EPYC).", "The learned potential PET-OMat, screening and relaxations of candidate slabs, 3 runs (at most 112 atoms): from 29 s (1 face) to 5.1 min (11 faces) on 16 vCPUs, summing to 6.3 min.", "Our DFT code, r²SCAN relaxation in a fixed cell, 5 runs (cell with vacuum): from 24 s (27 atoms, 25 k-points, 4 steps) to 4.8 min (72 atoms, 15 k-points, 5 steps) on 16 vCPUs, summing to 9.2 min.", "Our DFT code, r²SCAN single point, 7 runs: from 24 s (27 atoms, 64 k-points, cell with vacuum) to 3.4 min (36 atoms, 56 k-points, cell with vacuum) on 16 vCPUs, summing to 11 min.", "Our DFT code, r²SCAN single point, 3 runs (9 atoms): from 36 s (1,024 k-points) to 3.4 min (1,176 k-points) on 4 vCPUs (Intel Xeon), summing to 5.9 min.", "Together these used 7.5 vCPU-hours.", "These runs were for 5 cuts of its faces together."]}}